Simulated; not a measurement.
{"formula": "VPdGa2", "space_group": "P4/mmm", "property": "plasma frequency and Fermi velocity", "method": {"name": "r²SCAN", "program": "The DFT code and BoltzTraP2 26.3.1", "known_error": "In our tests on 28 metals, its plasma frequencies missed the measured ones by 13% in the median and were mostly too high, most of all in the magnets Fe and FeSn, at 1.7 and 2.6 times the measured."}, "notes": ["BoltzTraP2 interpolated the bands from 175 irreducible k-points. The sums over the Fermi surface are at 300 K, without spin–orbit coupling. The plasma frequency is Drude's, unscreened. All electrons are taken to have one mean free path λ, which isn't calculated. Correlations that make electrons heavier are left out.", "These are the figures of the magnetic order that is given, and can change much with that order.", "The remaining notes are on the crystal's structure and ground state.", "r²SCAN can give a metal moments that are too large, or that the real one lacks, and can choose the wrong order."], "structure": {"cell": {"a": 2.772, "c": 7.483}, "sites": [["V", "1a", 0, 0, 0], ["Pd", "1b", 0, 0, 0.5], ["Ga", "2h", 0.5, 0.5, 0.2558]], "relaxed_in": "r²SCAN", "starting_structure": "a calculated one from the Alexandria database"}, "values": {"plasma_frequency_eV": 2.92, "rms_fermi_velocity_1e5_m_per_s": 3.63, "resistivity_times_mean_free_path_1e-16_ohm_m2": 23.3, "lowest_plasma_frequency_eV": 2.65, "highest_plasma_frequency_eV": 3.38, "resistivity_times_mean_free_path_along_best_axis_1e-16_ohm_m2": 21.5, "resistivity_times_mean_free_path_along_worst_axis_1e-16_ohm_m2": 24.3}, "ground_state": {"method": "r²SCAN", "program": "dft", "energy_above_hull_meV_per_atom": 72, "magnetic_order": "antiferromagnetic"}, "notes_on_the_results": {"notes": ["The plasma frequency is 2.65 eV in the ab plane and 3.38 along c, with a root mean square of 2.92. On their own k-mesh, these sums have 0.36 states per eV and atom at the Fermi level.", "The resistivity times λ is 24.3 × 10⁻¹⁶ Ω m² in the ab plane and 21.5 along c, with a harmonic mean of 23.3."]}, "run_times": {"this_property": ["r²SCAN single point with band energies, 3 runs (8 atoms, 810 k-points, spin-polarised): from 14 s (bands at 175 k-points) to 35 s (bands at 320 k-points) on 16 vCPUs (Intel Xeon), summing to 65 s.", "BoltzTraP2, band interpolation and Boltzmann transport, 2 runs (8 atoms, 8 bands): 5 s (75 irreducible k-points) and 6 s (175 irreducible k-points) on 4 vCPUs (AMD EPYC).", "Together these used 18 vCPU-minutes."]}}